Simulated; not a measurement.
{"formula": "Nb3Te", "space_group": "Pm-3n", "property": "barrier to an atom's migration", "of": {"atom": "Nb", "mechanism": "vacancy", "path": "the easiest that leads in all three directions"}, "method": {"name": "r²SCAN in a supercell, on paths from nudged elastic bands in the learned potential PET-MAD", "program": "The DFT code, with UPET 0.3.1 and ASE 3.30 for the paths"}, "notes": ["The barrier is the least energy, above the lowest form of one isolated vacancy, at which the hops that were found join into one network in three directions. The energy to make the vacancy, its binding to other defects, and zero-point motion are left out.", "The supercell has 64 atoms and repeats every 10.5 Å, with the crystal's lattice held. The vacancy is neutral, since the crystal is a metal.", "The potential's own figures and the size corrections come from structures that the learned potential PET-MAD relaxed and DFT didn't. The potential was trained on r²SCAN.", "Each energy has its own size correction, for the strain between the defect and its periodic copies, which the potential finds in a cell of 256 atoms.", "The search follows a limited number of forms and hops, and can miss a lower path.", "Fixed settings of the search for hops, unless a run says otherwise: BFGS relaxes the defect's forms to 0.015 eV/Å or for 150 steps, whichever comes first. Each hop is first relaxed halfway along, in up to 5 of the roomiest ways past the atoms in between. Only hops that may bear on a barrier, and a few more, get a band, by one of those ways. Another way gets one only if its middle lies below that band's top, so a lower way can be missed. A band starts with 5 to 9 images between its ends, and has springs of 1 eV/Å² and the improved tangent. FIRE moves it to 0.3 eV/Å or for 25 steps, and then, with its top image climbing and looser limits for the others, to 0.04 eV/Å or for 80 steps. A band that passes a resting place is split there. A top image that hasn't settled is then moved on its own, by BFGS. A hop is given up if its ends relax to other places, if over 0.12 eV/Å is left on its top image, or if an atom jumps over 2.2 Å between images. In a larger cell BFGS relaxes each form and saddle to 0.01 eV/Å or for 110 steps, with a saddle kept from moving along its band. Any band still running 120 minutes into the search is stopped, and so is any relaxation at 180 minutes.", "Fixed settings of DFT's correction of a hop: it takes up to 10 quasi-Newton steps, which start from the potential's force constants and move no atom over 0.2 Å. They end once the next is predicted to change the energy by under 0.02 eV, or 0.06 after the last that is allowed, and that change is added. A saddle whose first forces reach 0.15 eV/Å (rms) is also tested by a step off it, if any step is left.", "The values leave out spin–orbit coupling.", "The remaining notes are on the crystal's structure and ground state.", "The measured crystal that matches it was made under high pressure, and may be only metastable at normal pressure."], "caution": "Some of these results are doubtful; see the notes after them.", "values": {"barrier_in_all_three_directions_eV": 3.02, "hops_calculated_in_DFT": [{"between": "two Nb sites", "length_Å": 3.23, "direction": "along ⟨211⟩", "saddle_above_the_lowest_form_eV": 3.02}], "neighbours_of_the_moving_atom": {"at_the_limiting_saddle": "2 Te at 2.66 Å and 3 Nb at 2.67 to 2.74 Å", "nearest_other_atom_there": "Nb at 3.32 Å", "nearest_Te_there_had_they_not_moved": "2.37 Å", "nearest_Te_when_it_is_on_its_lattice_site": "4 at 2.95 Å"}, "size_correction_in_the_barrier_eV": 0.14, "by_the_learned_potential_alone": {"barrier_in_all_three_directions_eV": 3.01, "energies_along_the_limiting_hop_without_size_correction_eV": [0.0, 0.58, 1.83, 2.66, 2.87, 2.59, 1.74, 0.53, 0.01], "limiting_hop_bows_by_Å": 0.4}}, "structure": {"cell": {"a": 5.269}, "sites": [["Nb", "6c", 0.25, 0, 0.5], ["Te", "2a", 0, 0, 0]], "relaxed_in": "r²SCAN", "starting_structure": "a measured one from the Crystallography Open Database"}, "ground_state": {"method": "r²SCAN", "program": "dft", "energy_above_hull_meV_per_atom": 29, "magnetic_order": "none"}, "notes_on_the_results": {"notes": ["For the vacancy, DFT's energy is that of a structure which the potential relaxed and DFT didn't, since DFT's forces on it were already small.", "On the potential's vacancy and saddle, r²SCAN found forces of 0.10 eV/Å (rms). Relaxing the saddle in r²SCAN moved atoms by up to 0.08 Å. That took 1 step for the saddle.", "Of 2 candidate hops, the potential has a finished band for each. With no correction for the cell's size, it has the limiting hop's top at 2.87 eV. The lowest hop that this calculation left to the potential is one of 2.63 Å along ⟨100⟩, with its top at 2.14 eV.", "The easiest path, which crosses the crystal along ⟨100⟩, or along a like direction in a separate row, takes 1.89 eV, by a calculation that rests partly on structures which only the potential relaxed.", "The potential's own barrier is rough, as any over 3 eV is, since a potential learns few cells that are so squeezed.", "In the supercell the potential has 2.14 eV for the saddle that limits its own easiest path, and on the same structures, with no atom moved, a second potential, PET-OMat, has 1.84 eV."]}, "run_times": {"this_property": ["The learned potential PET-MAD, relaxations and nudged elastic bands for a vacancy's hops, then single points of the smaller cell in PET-OMat (63 atoms, at least 2 paths, minima and saddles relaxed again with 255 atoms): 72 s on 16 vCPUs (AMD EPYC).", "The learned potential PET-MAD, finite-difference Hessian to precondition DFT's steps, 2 runs (63 atoms): 41 to 56 s each on 4 vCPUs.", "r²SCAN single point, 3 runs (63 atoms, 54 k-points): 64 s to 2.1 min each on 16 vCPUs (AMD EPYC), summing to 5.0 min.", "Together these used 1.8 vCPU-hours."]}}